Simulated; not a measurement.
{"formula": "CsAg2TaS4", "space_group": "Ama2", "property": "relaxed structure and formation energy", "method": {"name": "r²SCAN+rVV10", "program": "dft"}, "notes": ["A learned potential took the relaxation's first steps, and DFT finished it. No distortion of lower symmetry was looked for, except any that an order of spins or orbitals brings, so the crystal may be unstable against one.", "The values with spin–orbit coupling rest on a further run, with no atom moved. All the others leave it out.", "The hull is built from a list of measured and predicted phases of these elements, in the same method. Most of those were relaxed by a learned potential and then loosely by DFT, which in a few left the potential's cell as it was.", "In our tests the cohesive energies of 22 transition metals missed by 0.4 eV per atom on average, and a compound carries its elements' errors in proportion.", "A label such as Ag1 counts that element's sites, in the structure's order.", "The formation energy is relative to bcc Cs, fcc Ag, bcc Ta and orthorhombic S₈.", "Our list of phases has no other structure of this formula, so none was compared.", "r²SCAN+rVV10 puts Cu's and Ag's filled d levels too high, so such a compound's gap is typically 0.6 to 1.1 eV too narrow, and can close."], "structure": {"cell": {"a": 7.829, "b": 19.277, "c": 5.968}, "sites": [["Cs", "4b", 0.25, 0.1771, 0], ["Ag", "4a", 0, 0, 0.3146], ["Ag", "4b", 0.25, 0.3863, 0.2527], ["Ta", "4b", 0.25, 0.3843, 0.752], ["S", "4b", 0.25, 0.2883, 0.5319], ["S", "4b", 0.25, 0.4848, 0.5348], ["S", "8c", 0.0073, 0.3797, 0.9726]], "relaxed_in": "r²SCAN+rVV10", "before_relaxation": {"source": "a guess, made by putting other elements into another crystal's structure, and relaxing or resizing it with learned potentials", "space_group": "Ama2", "cell": {"a": 8.106, "b": 19.575, "c": 6.007}, "sites": [["Cs", "4b", 0.25, 0.1821, 0], ["Ag", "4a", 0, 0, 0.2752], ["Ag", "4b", 0.25, 0.3886, 0.2338], ["Ta", "4b", 0.25, 0.387, 0.7329], ["S", "4b", 0.25, 0.292, 0.5159], ["S", "4b", 0.25, 0.4858, 0.5152], ["S", "8c", 0.0155, 0.3826, 0.9511]]}}, "values": {"formation_energy_eV_per_atom": -0.909, "energy_above_hull_meV_per_atom": 0, "cohesive_energy_eV_per_atom": 4.38, "band_gap_eV": 2.48, "gap_is_direct": false, "least_direct_gap_eV": 2.5, "density_g_per_cm3": 4.85, "volume_Å3_per_atom": 28.14, "magnetic_order": "none", "formation_energy_with_spin_orbit_eV_per_atom": -0.907, "band_gap_with_spin_orbit_eV": 2.4, "least_direct_gap_with_spin_orbit_eV": 2.46, "dimensions_of_bonding": 3, "is_polar": true, "nearest_neighbours_Å": {"Ta–S": 2.27, "Ag–S": 2.5, "Cs–S": 3.52}, "neighbours": {"Cs": "11 S at 3.52 to 4.35 Å, 3 Ta (1 at 4.26 and 2 at 4.36 Å) and 5 Ag (1 at 4.31 and 4 at 4.36 Å) [2 more S at 5.01 Å]", "Ag1 and Ag2": "4 S at 2.50 to 2.59 Å and 2 Ta at 2.98 to 2.99 Å [AgS₄, with angles of 97 to 136°]", "Ta": "4 S (1 at 2.27, 2 at 2.31 and 1 at 2.33 Å) and 4 Ag (1 at 2.98 and 3 at 2.99 Å) [TaS₄ tetrahedron]", "S1": "1 Ta at 2.27 Å, 1 Ag at 2.52 Å (Ta–S–Ag 77°) and 4 Cs (1 at 3.52, 1 at 3.83 and 2 at 3.98 Å)", "S2": "1 Ta at 2.33 Å, 3 Ag (1 at 2.54 and 2 at 2.59 Å) and 1 Cs at 3.71 Å", "S3": "1 Ta at 2.31 Å, 2 Ag at 2.50 and 2.53 Å and 3 Cs (1 at 3.63, 1 at 3.89 and 1 at 4.35 Å)"}, "shortest_distances_of_other_pairs_Å": {"Ag–Ag": 3.91}, "lowest_mixture_of_other_formulas": [{"formula": "Cs3Ag3Ta2S8", "space_group": "C2", "share_of_atoms": 0.667, "formation_energy_eV_per_atom": -1.088, "structure_is_by_analogy": true}, {"formula": "AgTaS3", "space_group": "Cmcm", "share_of_atoms": 0.208, "formation_energy_eV_per_atom": -0.815, "structure_is_from": "the Materials Project"}, {"formula": "Ag2S", "space_group": "P2_1/c", "share_of_atoms": 0.125, "formation_energy_eV_per_atom": -0.107, "structure_is_from": "the Materials Project"}], "energy_above_that_mixture_meV_per_atom": -1}, "notes_on_the_results": {"notes": ["Through its 4 S, Ag1 shares edges with 2 Ta, and corners with 6 Ag (Ag–S–Ag 98 to 121°). Through its 4 S, Ag2 shares edges with 2 Ta, and corners with 4 Ag (Ag–S–Ag 103 to 121°). Through its 4 S, Ta shares edges with 4 Ag. That count leaves out Cs.", "No moments survive from a start with parallel spins.", "The band gap is indirect, from a point near k = (0.2, 0.5, 0.5) to the zone-boundary point k = (0.5, 1, 0). The least direct gap lies at a point near k = (0, 0, 0.46). Here k is in the reciprocal axes of the conventional cell."], "on_the_method": {"known_error": "On compounds with a large volume per atom in our tests, it missed measured formation enthalpies by 0.06 eV per atom and volumes by 1.7% on average. Its competing phases and elements may have used any of our builds. Put on one zero, their energies agreed within 0.13 meV per atom in nine of ten, but about one magnetic run in fifty ended in another state."}}, "run_times": {"relaxation_and_ground_state": ["The learned potential PET-MAD, first guess at the structure, which DFT may not use (16 atoms): 14 s on 4 vCPUs (AMD EPYC).", "r²SCAN+rVV10 single point, 2 runs (16 atoms): 20 s (20 k-points) and 33 s (24 k-points, spin-polarised) on 4 vCPUs (Intel Xeon).", "r²SCAN+rVV10 single point (16 atoms, 120 k-points): 12 s on 16 vCPUs (AMD EPYC).", "r²SCAN+rVV10 relaxation (16 atoms, 24 k-points, 6 steps): 9 s on 16 vCPUs (AMD EPYC).", "r²SCAN+rVV10 single point with band energies, 3 runs (16 atoms, 24 k-points): from 13 s (bands at 51 k-points) to 29 s (bands at 53 k-points) on 16 vCPUs, summing to 66 s.", "r²SCAN+rVV10 single point with band energies (16 atoms, 24 k-points, bands at 13 k-points): 37 s on 4 vCPUs (Intel Xeon).", "r²SCAN+rVV10+SOC single point with band energies (16 atoms, 20 k-points, bands at 11 k-points): 32 s on 16 vCPUs (Intel Xeon).", "Together these used 39 vCPU-minutes."]}}